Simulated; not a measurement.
{"formula": "SrScSi", "space_group": "P4/nmm", "property": "orbital make-up of the electronic states", "method": {"name": "r²SCAN, with Löwdin's projections of the states", "program": "our DFT code", "known_error": "In our tests on 61 crystals, our DFT code and VASP agreed within 0.05 eV on a centre and 1 point on a share nine times in ten, but another choice of orbitals often changes a share by 10 to 60% of itself, and typically moves a centre by 0.1 eV, or by 0.3 for an early metal's d and 0.7 for a metal's p."}, "notes": ["Our DFT code projects the states on free atoms' orbitals, made orthogonal by Löwdin's method, and our own script averages over energy, so counts and shares are approximate.", "A shell's centre is the mean energy of the middle 80% of its filled states, over all its element's atoms, and its marks are the means around their 10% and 90% points. Its count includes its share of the bonds, so a formally empty shell has one too.", "Energies are from the Fermi level, and states are counted down to −17 eV. A shell may have gaps between its marks, so its centre is a mean and needn't be a level. Weight in a distant band can pull a mark far out, and the centre too.", "Densities of states are of both spins, and are converged to about 5%, except beside narrow peaks and in dips. Those at the Fermi level are averaged over about 0.1 eV, so beside a steep edge they take in its tail.", "The rest of the states lies in shells that aren't named, such as most elements' outer s, or in no orbital, as between the atoms. Most metals' empty p shells aren't projected on, so their neighbours' counts and shares take in part of that weight.", "The empty d shell of Sr is projected on for the shares, and not for the counts.", "The d shells of Sr and Sc are wide enough to take in part of the neighbours' states, so their weight in the filled states and at the Fermi level can be too high.", "The remaining notes are on the crystal's structure and ground state.", "r²SCAN can give a metal moments that are too large, or that the real one lacks, and can choose the wrong order."], "caution": "The crystal's structure or ground state is in some doubt; see the notes after the results.", "structure": {"origin_choice": 2, "cell": {"a": 4.53, "c": 7.961}, "sites": [["Sr", "2c", 0.25, 0.25, 0.3503], ["Sc", "2a", 0.75, 0.25, 0], ["Si", "2c", 0.25, 0.25, 0.7848]], "relaxed_in": "r²SCAN", "starting_structure": "a calculated one from the Alexandria database"}, "values": {"filled_shells": {"Sc 3d": {"electrons_per_atom": 1.9, "centre_eV": -1.56, "lower_mark_eV": -4.6, "upper_mark_eV": -0.3}, "Si 3p": {"electrons_per_atom": 3.9, "centre_eV": -2.0, "lower_mark_eV": -3.2, "upper_mark_eV": -1.2}}, "states_at_the_fermi_level_per_eV_per_atom": 0.12, "mean_states_per_eV_per_atom_in_ranges_from_the_fermi_level": {"−1.5 to 0 eV": 0.45, "−0.3 to 0 eV": 0.22, "0 to 0.3 eV": 0.51, "0 to 1.5 eV": 0.96}, "shares_at_the_fermi_level_percent": {"Sc 3d": 54, "Sr 4d": 30, "Si 3p": 6, "the rest": 10}, "states_at_the_fermi_level_per_eV_per_atom_of_its_element": {"Sr 4d": 0.11, "Sc 3d": 0.19, "Si 3p": 0.022}}, "ground_state": {"method": "r²SCAN", "program": "our DFT code", "energy_above_hull_meV_per_atom": 47, "magnetic_order": "antiferromagnetic", "kind_of_order_is_decided_in_this_method": false}, "notes_on_the_results": {"notes": ["Within 1.5 eV of the Fermi level the density of states, per eV and atom and averaged over about 0.1 eV, is highest (1.70) at +0.65 eV. It stays above half of that from +0.38 to +0.83 eV. Within 1.5 eV of the Fermi level it is lowest (0.11) at −0.05 eV.", "The remaining notes are on the crystal's structure and ground state.", "The magnetic order is undecided, since the lowest states are too close to rank with confidence."]}, "run_times": {"this_property": ["Our DFT code, r²SCAN single point with density of states, 2 runs (12 atoms, 192 k-points, 1,125-point k-mesh for the density of states, spin-polarised): 15 to 35 s each on 16 vCPUs.", "Of these, the runs added for the analysis of the shells (methods run: r²SCAN) used 9.3 vCPU-minutes.", "Of these, the runs added for the analysis of the Fermi level (methods run: r²SCAN) used 4.0 vCPU-minutes.", "A calculation may also rest on runs that weren't added for it."]}}